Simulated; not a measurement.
{"formula": "LuN", "space_group": "Fm-3m", "property": "relaxed structure and ground state", "method": {"name": "RPBE", "program": "dft", "in_general": "The crystal is relaxed with density functional theory in a plane-wave PAW code, using RPBE, a GGA functional, with spin. DFT starts from a learned potential's guess (PET-MAD or PET-OMat) where that lies near the starting structure, and from the starting structure too where the guess goes far. A few collinear magnetic orders are tried wherever a moment survives, and the relaxation keeps the starting symmetry unless such an order lowers it. All this is at 0 K, for perfectly ordered crystals, without zero-point energy, spin–orbit coupling, a Hubbard U or long-range dispersion forces."}, "values": {"volume_Å3_per_atom": 13.84, "density_g_per_cm3": 11.34, "formation_energy_eV_per_atom": -1.577, "band_gap_eV": 0.0, "magnetic_order": "none"}, "structure": {"cell": {"a": 4.802}, "sites": [["Lu", "4a", 0, 0, 0], ["N", "4b", 0.5, 0.5, 0.5]], "relaxed_in": "RPBE", "starting_structure": "a measured one from the Crystallography Open Database", "before_relaxation": {"space_group": "Fm-3m", "cell": {"a": 4.766}, "sites": [["Lu", "4a", 0, 0, 0], ["N", "4b", 0.5, 0.5, 0.5]]}}, "measured": ["Measured at an unlisted temperature: a = 4.766 Å (Wyckoff, Crystal Structures, volume 1, 1963; COD 9008670). The relaxed volume is 2.3% larger."], "notes_on_the_results": {"notes": ["Relaxed LuN: space group Fm-3m, 2 atoms in the primitive cell, 13.84 Å³ per atom, 11.34 g/cm³", "Neighbours: Lu has 6 N at 2.40 Å and 12 Lu at 3.40 Å [LuN₆ octahedron]. N has 6 Lu at 2.40 Å.", "Formation energy: −1.577 eV per atom, from hcp Lu (space group P6_3/mmc) and N₂ molecules.", "Magnetism: no moments. No lower state came from starting with parallel spins.", "Band gap (RPBE): none, or under 0.05 eV, as the valence and conduction bands touch or nearly do. The density of states at the Fermi level, averaged over about 0.1 eV, is under 0.02 per eV per atom."]}, "run_times": {"this_calculation": ["RPBE single point, 4 runs (2 atoms): from 4 s (7×7×7 k-mesh, spin-polarised) to 5 s (2,000 k-points, spin-polarised, light settings) on 4 vCPUs (Intel Xeon), summing to 18 s.", "RPBE relaxation, 2 runs (2 atoms, 4 steps): 5 s (15×15×15 k-mesh) and 8 s (20×20×20 k-mesh) on 4 vCPUs (Intel Xeon).", "RPBE single point with band energies, 3 runs (2 atoms, 12×12×12 k-mesh): from 4 s (bands at 5 k-points) to 7 s (bands at 756 k-points) on 4 vCPUs (Intel Xeon), summing to 17 s.", "Together these used 3.2 vCPU-minutes."]}}